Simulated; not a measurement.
{"formula": "CsCuAuS2", "space_group": "Cmme", "property": "magnetic ground state among collinear orders", "method": {"name": "r²SCAN+rVV10", "program": "dft", "known_error": "On metals with no moment on V to Ni or in an f shell in our tests, it told rightly whether a magnet has a net moment or is an antiferromagnet in 4 of 7, gave moments to 7 of 18 that have no magnetic order, and made weak magnets' moments several times too large. Its competing phases and elements may have used any of our builds. Put on one zero, their energies agreed within 0.13 meV per atom in nine of ten, but about one magnetic run in fifty ended in another state."}, "notes": ["The moments are spins alone, and a site's is that within a sphere whose radius is about 0.4 of its atom's shortest bond.", "The values with spin–orbit coupling rest on a further run, with no atom moved and the spins started along c. All the others leave it out."], "caution": "Some of these results are doubtful; see the notes after them.", "structure": {"cell": {"a": 5.815, "b": 12.65, "c": 6.74}, "sites": [["Cs", "4g", 0, 0.25, 0.2499], ["Cu", "4a", 0.25, 0, 0], ["Au", "4d", 0, 0, 0.5], ["S", "8m", 0, 0.0906, 0.7992]], "relaxed_in": "r²SCAN+rVV10", "starting_structure": "a calculated one from the Alexandria database"}, "values": {"magnetic_order": "antiferromagnetic", "kind_of_order_is_decided_in_this_method": true, "net_moment_μB_per_formula_unit": 0.0, "site_moments_μB": {"Cu": [0.28, -0.28], "S": [0.13, -0.13]}, "with_spin_orbit": {"sizes_of_spin_moments_μB": {"Cu": 0.27}}, "without_it_on_the_same_k_points": {"sizes_of_spin_moments_μB": {"Cu": 0.28}}, "list_of_orders": [{"order": "the ground state's order (spins opposed in all of the Cu–Cu pairs at 6.33 Å and all at 6.74 Å)", "energy_meV_per_magnetic_atom": -15.9}, {"order": "spins opposed in none of the Cu–Cu pairs at 6.33 Å and all at 6.74 Å", "energy_meV_per_magnetic_atom": -8.5}, {"order": "parallel spins", "energy_meV_per_magnetic_atom": 0}, {"order": "spins opposed in all of the Cu–Cu pairs at 6.33 Å and none at 6.74 Å", "energy_meV_per_magnetic_atom": 0.1}]}, "ground_state": {"method": "r²SCAN+rVV10", "program": "dft", "energy_above_hull_meV_per_atom": 31}, "notes_on_the_results": {"notes": ["By their coarse meshes of k-points, the list's energies can be several meV off.", "Spins are parallel out to 5.82 Å, and opposed in all of the Cu–Cu pairs at 6.33 Å and in all at 6.74 Å. DFT often gives a metal weak moments that the real one lacks, so this one's may not be real.", "This is the lowest state found from 18 collinear starts. The list's distances and energies, per Cu, are from rougher runs with fewer k-points, on one structure close to the final one. With the two compared states relaxed and with the full k-points, this state lies 12.8 meV per Cu below parallel spins."]}}